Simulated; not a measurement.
{"formula": "AgCuS", "space_group": "Pnma", "property": "point defect", "of": {"defect": "interstitial Ag"}, "method": {"name": "r²SCAN supercell at one k-point, searched from several starting structures in PBEsol, corrected for its size, and set against HSE06's band edges", "program": "VASP 6.6.1, with our DFT code for the band edges and the permittivity, and pydefect 0.10.1 for the correction"}, "notes": ["Charges from +3 to −1 were calculated, in a supercell of 48 atoms whose images lie 10.3 Å apart. There, at one mean-value k-point, away from Γ, VASP relaxed nine defect structures with PBEsol, and then, with r²SCAN, the best at each charge that the defect held. A relaxation stops, often at its first step in the second functional, once it is predicted to gain under 4 meV more in the first or 8 meV in the second, and that gain is counted. One that runs out of steps may have up to 50 meV left. The size correction (after Kumagai and Oba) uses a static permittivity of 12 to 22 by axis.", "Only its likeliest places were calculated, so a lower one may have been missed. Only the nearest neighbours are listed, so longer bonds may be left out.", "The remaining notes are on the crystal's structure and ground state.", "A measured crystal that otherwise matches it is reported with a distortion to a lower symmetry, which the calculated one lacks.", "r²SCAN puts Cu's and Ag's filled d levels too high, so such a compound's gap is typically 0.6 to 1.1 eV too narrow, and can close."], "caution": "Some of these results are doubtful; see the notes after them.", "values": {"stable_charges": null, "transition_levels": null, "formation_energy_with_fermi_level_at_valence_band_top_eV": null, "formation_energy_with_fermi_level_in_mid_gap_eV": null}, "structure": {"cell": {"a": 8.156, "b": 3.98, "c": 6.577}, "sites": [["Ag", "4c", 0.0127, 0.25, 0.1787], ["Cu", "4c", 0.24, 0.25, 0.8015], ["S", "4c", 0.2268, 0.25, 0.4519]], "relaxed_in": "r²SCAN", "starting_structure": "a measured one from the Crystallography Open Database"}, "ground_state": {"method": "r²SCAN", "program": "our DFT code", "energy_above_hull_meV_per_atom": 17, "magnetic_order": "none"}, "notes_on_the_results": {"notes": ["The band edges are HSE06's, by our DFT code, 1.2 eV apart. Aligned by the mean electrostatic potential, HSE06's valence-band top lies 0.68 eV below r²SCAN's, and its conduction-band bottom 0.12 eV below r²SCAN's, whose gap is 0.66 eV with the supercell's settings. Unless it is said below, a deep level stays put while those edges move, so its depth changes by that edge's shift.", "The defect's levels aren't settled, since at a charge of −1 the whole cell rearranged. Started from the same rearrangement, the perfect supercell gains nothing that matters in PBEsol, so the rearrangement is the defect's own, and reaches too far for this cell.", "The study goes on without counting those runs of the defect, so none of the numbers below is settled. That leaves no calculated state at a charge of −1, though one there may be stable. It may lie far lower, so any formation energy below may be far too high, and any charge beyond those that were calculated is a guess. As the Fermi level rises through the gap, the defect's charge goes from +1 to 0. (+1/0) is shallow: no deeper state of its electron was found, and a hydrogen-like model with a calculated band mass of 1.6 free-electron masses binds it by roughly 0.092 eV.", "At a charge of +1, it has 3 S at 2.39 to 2.90 Å, 2 Cu at 2.59 to 2.84 Å and 2 Ag at 2.82 to 2.86 Å.", "Formation energy, not settled: 0.95 eV with the Fermi level in mid-gap (0.34 eV at the valence-band top and 1.47 eV at the conduction-band bottom), under the conditions of growth that favour the defect most, with a chemical potential, counted from the element at 0 K, of 0.00 eV for Ag, in equilibrium with elemental Ag. These energies put the crystal 17 meV per atom above its competing phases of other formulas, which is within the functional's error, so it is taken as level with them, which narrows the chemical potentials' range or fixes them.", "At a charge of −1 at least one starting structure didn't settle, or rearranged the whole cell, and is left out. Where Ag has a partly filled d or f shell, its levels are less sure, since r²SCAN misplaces such a shell.", "These further numbers aren't settled. A state at a charge of −1 isn't counted, since the whole cell rearranged. If it is counted, then by r²SCAN's own states, at +1 and −1, the uncounted state at a charge of −1 misses being stable by 0.01 eV.", "The remaining notes are on the crystal's structure and ground state.", "The crystal's relaxation began in space group Pmc2_1 with 12 atoms in the primitive cell, and ended within 0.03 Å of the higher symmetry of space group Pnma."], "on_the_method": {"known_error": "This sort of defect wasn't checked systematically, but donors' levels deeper than 0.1 eV were 0.4 eV from measured ones on average, and anion vacancies' 0.6 eV; formation energies were 0.5 eV off for Schottky and Frenkel pairs, nearly all in halides, and a like calculation of neutral oxygen vacancies was 0.8 eV off."}}, "run_times": {"this_property": ["Our DFT code, r²SCAN single point (12 atoms, 54 k-points): 10 s on 4 vCPUs (AMD EPYC).", "Our DFT code, HSE06 single point with band energies (12 atoms, 72 k-points, bands at 2 k-points): 2.3 min on 16 vCPUs (AMD EPYC).", "Our DFT code, r²SCAN single point with band energies (12 atoms, 108 k-points, bands at 4 k-points): 13 s on 4 vCPUs (AMD EPYC).", "Our DFT code, r²SCAN DFPT Γ-point phonons, permittivity and Born charges with their ground state (12 atoms, 200 k-points, further k-points of its own for the field's response): 2.1 min on 16 vCPUs (AMD EPYC).", "pydefect, finite-size charge corrections, 10 runs: 3 to 4 s each on 4 vCPUs (AMD EPYC), summing to 37 s.", "Its runs, timed or not, include those on the perfect crystal, and any on an element, but not those behind its hull of competing phases."]}}